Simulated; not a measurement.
{"what": "the F 1s, Al 2p and O 1s XPS lines at a defect", "defect": "a dangling bond on O, backed by two Al", "passivant": "F in place of the O", "place": "2.0 Å into the amorphous Al₂O₃ from interface 2, monolayer MoS₂ over amorphous Al₂O₃", "stack": "amorphous Al₂O₃ on monolayer MoS₂", "series": ["XPS lines: one dangling bond's passivants (at H210, a dangling bond on O, backed by two Al) in a stack of amorphous Al₂O₃ on monolayer MoS₂, by the passivant", "XPS lines: F in place of the O on the dangling bonds in a stack of amorphous Al₂O₃ on monolayer MoS₂"], "model": "The clean cell has 210 atoms and is 12.7 × 11.0 Å in the plane. It repeats 6 Å of monolayer MoS₂ and 13 Å of amorphous Al₂O₃, with no vacuum. The periodic stack alternates unstrained monolayer MoS₂ with amorphous Al₂O₃, whose outermost O atoms are 11 Å apart, across van der Waals gaps. The oxide's faces have 2.9 hydroxyl groups per nm². The oxide was melted and quenched alone, between flat walls, on the learned potential NEP89, and then annealed on the learned potential PET-MAD, while a restraint kept the film from polarising along the normal. This one was chosen from 8 that r²SCAN+rVV10 relaxed, by their energies, gaps, built-in fields and odd coordinations. r²SCAN+rVV10 aged it by keeping whichever of 168 local disturbances lowered it, and relaxed its atoms and its period. It is one model of many possible local structures. The disorder of so small a cell leaves a built-in field of about 0.4 V/nm in the film, in HSE06, which shifts its levels with depth.", "method": "XPS binding energies by ΔSCF in VASP 6.6.1, with plane waves to 420 eV and PAW potentials, in the screened hybrid HSE06, the meta-GGA r²SCAN and the GGA PBEsol, each self-consistent. A binding energy is the total energy with one core electron taken from one atom, less the ground state's, with the atoms held. The valence electrons relax about the hole. The hole is spherical and has no spin, and the other core electrons are frozen, so there are no multiplets, spin–orbit splittings, satellites or widths. The structures were relaxed beforehand in our DFT code's HSE06 with D3(BJ). The runs have the one k-point (¼, ¼, ¼). The electron leaves the cell, and the hole's periodic images are removed by this study's own solution of Komsa and Pasquarello's model, with the layers' calculated optical permittivities. That leaves a lone hole at its nearest interface, with the thick layer on each side going on for ever, and with any layer of under 8.5 Å between them as it is. No layer has free carriers. That model has 0.9 Å of vacuum on each side of the monolayer, which best fitted the calculated potential about holes in such stacks. The defect has the lowest form that a search found near its site, from starts that were built by rule or proposed by learned potentials. It's named as it was built, and its bonds show what it became. Only a few of the added and near atoms have a hole. Most near ones were picked for a bond to an added atom or for the largest change of their potential in our DFT code, so they aren't typical. Each charge has the spin that a search for lower electronic states found in our DFT code, and keeps it with the hole. Of the charges that stayed at the defect, those given are up to three that HSE06 has lowest as the Fermi level crosses the gap of monolayer MoS₂, with the one at its top, and the neutral one of a bare O vacancy. None under −4 was tried, and those over +4 only for some impurities and added protons. The defect's own images are removed by that model too, with static permittivities, and its cell is lined up with the clean stack at the far atoms. The PAW files are Al_GW, F, H, Mo_sv, O and S_GW. VASP's warning from BRMIX comes once, as a charged cell's run starts from neutral atoms' densities, and is harmless there. Where mixing didn't settle, a run went on by direct minimisation, and any error from FEXCP is that first try's.", "known_errors": "Against measurements, this study's HSE06 values (r²SCAN's at metals) were off on average by 0.32 eV (28.4%) in 55 shifts of atoms at interfaces or defects (with the right sign in 50 of the 51 of 0.3 eV or more), 0.33 eV (12.1%) in 16 shifts between layers (with the right sign in 16 of the 16 of 0.3 eV or more) and 0.42 eV (42% of a typical shift of 1 eV) in 38 lines counted from another element's or from a metal's Fermi level. Our marks are 25% with nine right signs in ten for each of the first two groups, and 0.5 eV for the third. By those, the first misses. Without GeO₂'s values, whose miss led us to change Ge's PAW file, the first group was 0.29 eV (26.6%) off, and the first misses. 49 more measured values have no calculated one. A measured peak's assignment to a bonding is itself often inferred, and some were measured on another shell, as Ga's and Ge's 3d. Of the shifts in the first two groups, O's 12 were 0.50 eV (32.1%) off. As a test of the frozen core, HSE06's shifts between gas molecules were set against all-electron ΔSCF in PySCF: F 1s was, on average over 9 shifts, 0.05 eV (3%) off, mostly too large; Al 2p was, on average over 2 shifts, 0.15 eV (12%) off; O 1s was, on average over 15 shifts, 0.02 eV (1%) off. In r²SCAN, a cell of twice the area moved six shifts in three clean stacks by up to 0.04 eV (4% of a shift of 1 eV), and a 4 × 4 mesh of k-points by up to 0.01. A shift between two layers includes this model's interface dipole. Its error can only be judged from the band offsets, which have the functional's own error too. In our DFT code's HSE06 its barrier for holes from MoS₂ into amorphous Al₂O₃, as a mean over its interfaces, is 2.48 eV (75%) under one laboratory's measurement, which was probably on sapphire. Over this study's defects the size checks average 0.02, 0.03 and 0.07 eV at charges 0, ±1 and ±2 (about 9, 3 and 6% of the initial-state changes), though far-reaching forms have none. At ±3 and ±4, where few have one, the correction for the defect's images averages 0.4 eV (25%). No higher charge has one, so those are the least sure. ", "conventions": "A shift is positive where the binding energy is higher, and counts from a layer's mean line in the clean stack: Al 2p and O 1s from that of the amorphous Al₂O₃. A mean line is that of the layer's regular inner atoms, with their mean initial state and the mean screening of up to three of them. A shift's initial-state part is that of the core's Kohn–Sham level in the ground state, and its final-state part is the rest, which comes from how the hole is screened. Each binding energy is calculated as a difference from the same line in a gas, and put on an absolute scale by the measured F 1s at 694.23 eV in HF (as given in Huang, J. Chem. Theory Comput., 20, 7990, 2024), Al 2p at 79.33 eV in Al(C₅H₇O₂)₃ (as given in Schaaf, Lawrence Berkeley Laboratory preprint LBL-4176, 1975, on an old scale that is probably about 0.2 eV low) and O 1s at 539.9 eV in H₂O (as given in Huang, J. Chem. Theory Comput., 20, 7990, 2024). A shift uses no measured value. The valence edge of monolayer MoS₂ is the lone sheet's, at the layer's middle in the clean stack, in each functional's own bands, and a crystal's includes spin–orbit coupling. Its distance from this cell's last filled level is our DFT code's, with r²SCAN's for PBEsol. A measurement from the Fermi level is higher by that level's height over the edge. An IAO charge is an atom's charge in our DFT code's intrinsic atomic orbitals, in HSE06, without the hole. Atoms keep their numbers in the clean stack. A depth counts from the plane that divides two layers, which an interface's own atoms can lie on either side of. Interface 1 is monolayer MoS₂ under amorphous Al₂O₃. Interface 2 is monolayer MoS₂ over amorphous Al₂O₃. Added atoms follow the last. A change is an atom's binding energy with the defect, less its own in the clean stack. Places in Å count from the defect's centre, with z across the layers.", "mean_lines_of_the_clean_stack": [{"line": "Al 2p", "layer": "amorphous Al₂O₃", "inner_atoms": 42, "of_which_a_hole_counts_in_the_mean": 3, "shift_eV": "the zero", "Al 2p binding energy from the valence edge of monolayer MoS₂, eV": {"HSE06": 72.83, "r²SCAN": 73.14, "PBEsol": 73.28}, "standard_deviation_of_their_initial_state_shifts_in_PBEsol_eV": 0.37, "slope_of_the_layer's_initial_state_shifts_along_z_in_PBEsol_eV_per_nm": 0.35, "part of the line that is screening by the other layers, in the continuum model, eV": -0.05}, {"line": "O 1s", "layer": "amorphous Al₂O₃", "inner_atoms": 63, "of_which_a_hole_counts_in_the_mean": 3, "shift_eV": "the zero", "O 1s binding energy from the valence edge of monolayer MoS₂, eV": {"HSE06": 529.27, "r²SCAN": 529.65, "PBEsol": 529.88}, "standard_deviation_of_their_initial_state_shifts_in_PBEsol_eV": 0.46, "slope_of_the_layer's_initial_state_shifts_along_z_in_PBEsol_eV_per_nm": 0.35, "part of the line that is screening by the other layers, in the continuum model, eV": -0.05}], "the_same_atoms_in_the_clean_stack": [{"atom": "Al55", "place": "3.0 Å into the amorphous Al₂O₃ from interface 2", "bonds_angstrom": {"O189": 1.83, "O172": 1.844, "O161": 1.858, "O162": 1.871, "O123": 1.969}, "iao_charge": 1.35, "Al 2p shift, eV": {"HSE06": 0.03, "r²SCAN": 0.02, "PBEsol": 0.03}, "parts_of_PBEsol's_shift_eV": {"initial_state": -0.01, "final_state": 0.04}}, {"atom": "Al53", "place": "2.4 Å into the amorphous Al₂O₃ from interface 2", "bonds_angstrom": {"O197": 1.682, "O194": 1.754, "O123": 1.819, "O188": 1.944}, "iao_charge": 1.37, "Al 2p shift, eV": {"HSE06": 0.09, "r²SCAN": 0.06, "PBEsol": 0.11}, "parts_of_PBEsol's_shift_eV": {"initial_state": -0.01, "final_state": 0.12}}, {"atom": "O189", "place": "3.2 Å into the amorphous Al₂O₃ from interface 2", "bonds_angstrom": {"Al55": 1.83, "Al68": 1.839, "Al78": 1.893}, "bond_angles_degrees": [92, 103, 125], "iao_charge": -0.92, "O 1s shift, eV": {"HSE06": -1.03, "r²SCAN": -1.05, "PBEsol": -0.97}, "parts_of_PBEsol's_shift_eV": {"initial_state": -0.97, "final_state": 0.0}}], "with_the_defect": [{"charge": "0", "net_spin_moment_mu_B": 0, "Fermi levels at which our DFT code's HSE06 has it lowest of the charges that stayed at the defect, in eV over the valence edge of monolayer MoS₂ where that layer comes nearest, in a gap of 2.12 eV": [0.0, 2.12], "place": "2.0 Å into the amorphous Al₂O₃ from interface 2", "new_bonds_angstrom": {"Al53–F211": 1.77, "Al55–F211": 2.04}, "atoms_with_a_hole": [{"atom": "F211", "which": "added", "place": "2.0 Å into the amorphous Al₂O₃ from interface 2", "bonds_angstrom": {"Al53": 1.768, "Al55": 2.043}, "bond_angles_degrees": [126], "iao_charge": -0.52, "F 1s binding energy from the valence edge of monolayer MoS₂, eV": {"HSE06": 684.46, "r²SCAN": 684.87, "PBEsol": 684.97}}, {"atom": "Al55", "which": "bonded to the added F", "place": "3.0 Å into the amorphous Al₂O₃ from interface 2", "bonds_angstrom": {"O189": 1.813, "O172": 1.83, "O162": 1.841, "O161": 1.847, "F211": 2.043}, "iao_charge": 1.38, "Al 2p shift, eV": {"HSE06": 0.31, "r²SCAN": 0.29, "PBEsol": 0.29}, "parts_of_PBEsol's_shift_eV": {"initial_state": 0.2, "final_state": 0.09}, "change_eV": {"HSE06": 0.28, "r²SCAN": 0.27, "PBEsol": 0.26}, "parts_of_PBEsol's_change_eV": {"initial_state": 0.21, "final_state": 0.05}}, {"atom": "Al53", "which": "bonded to the added F", "place": "2.5 Å into the amorphous Al₂O₃ from interface 2", "bonds_angstrom": {"O197": 1.68, "O194": 1.751, "F211": 1.768, "O188": 1.921}, "iao_charge": 1.42, "Al 2p shift, eV": {"HSE06": 0.4, "r²SCAN": 0.36, "PBEsol": 0.39}, "parts_of_PBEsol's_shift_eV": {"initial_state": 0.19, "final_state": 0.2}, "change_eV": {"HSE06": 0.3, "r²SCAN": 0.3, "PBEsol": 0.28}, "parts_of_PBEsol's_change_eV": {"initial_state": 0.21, "final_state": 0.07}}, {"atom": "O189", "which": "2.6 Å from the defect's centre", "place": "3.2 Å into the amorphous Al₂O₃ from interface 2", "bonds_angstrom": {"Al55": 1.813, "Al68": 1.849, "Al78": 1.916}, "bond_angles_degrees": [92, 101, 124], "iao_charge": -0.91, "O 1s shift, eV": {"HSE06": -0.88, "r²SCAN": -0.9, "PBEsol": -0.84}, "parts_of_PBEsol's_shift_eV": {"initial_state": -0.84, "final_state": 0.0}, "change_eV": {"HSE06": 0.15, "r²SCAN": 0.14, "PBEsol": 0.14}, "parts_of_PBEsol's_change_eV": {"initial_state": 0.13, "final_state": 0.01}}], "near_atoms_angstrom": {"F211": [0.0, 0.0, 0.0], "Al53": [-0.35, -1.67, -0.48], "Al55": [1.19, 1.31, -1.02], "O189": [2.32, -0.09, -1.18], "O194": [0.12, -1.49, -2.16], "O162": [-0.15, 2.55, -0.75], "O188": [-2.26, -1.59, -0.33], "O197": [0.42, -3.07, 0.03], "Al95": [-3.03, -0.19, -1.11], "O172": [1.06, 1.18, -2.84], "O169": [-2.91, 1.47, -0.42], "Al78": [1.58, -0.59, -2.88], "Al84": [-1.82, 2.69, -1.19], "O114": [-2.24, -0.21, -2.68], "O161": [2.27, 2.71, -0.49], "S40": [-0.75, 0.19, 3.58], "Al94": [-1.01, -1.3, -3.48]}, "PBEsol's initial-state changes of the near atoms' lines, with no hole, eV": {"Al53 2p": 0.21, "Al55 2p": 0.21, "O189 1s": 0.13, "O194 1s": 0.05, "O162 1s": 0.07, "O188 1s": 0.05, "O197 1s": 0.1, "Al95 2p": 0.01, "O172 1s": 0.07, "O169 1s": -0.06, "Al78 2p": 0.06, "Al84 2p": 0.03, "O114 1s": 0.0, "O161 1s": 0.07, "S40 2p": -0.09, "Al94 2p": 0.0}}], "agreement_of_the_functionals_on_the_changes": {"margin": 0.1, "all methods": {"on_each_atom's_sign": {"agree": 3, "disagree": 0}, "on_each_pair's_order": {"agree": 2, "disagree": 0, "too_close_to_tell": 1}}, "r²SCAN against HSE06": {"on_each_atom's_sign": {"agree": 3, "disagree": 0}, "on_each_pair's_order": {"agree": 2, "disagree": 0, "too_close_to_tell": 1}, "mean_difference": -0.00667, "mean_absolute_difference_as_percent_of_the_mean_size": 2.7, "mean_absolute_difference_in_changes_between_atoms_as_percent_of_their_mean_size": null}, "PBEsol against HSE06": {"on_each_atom's_sign": {"agree": 3, "disagree": 0}, "on_each_pair's_order": {"agree": 2, "disagree": 0, "too_close_to_tell": 1}, "mean_difference": -0.0167, "mean_absolute_difference_as_percent_of_the_mean_size": 6.8, "mean_absolute_difference_in_changes_between_atoms_as_percent_of_their_mean_size": null}}, "median minutes for one hole on 32 CPUs, with each functional starting from the last one's orbitals": {"PBEsol": 2.3, "r²SCAN": 3.5, "HSE06": 21.0}, "run_times": ["single points of the ground state in VASP, in PBEsol, then r²SCAN, then HSE06, 2 runs (209 to 210 atoms): 1,316 to 2,676 s each on 32 vCPUs (AMD EPYC).", "single points with a core hole in VASP, in PBEsol, then r²SCAN, then HSE06, 13 runs (209 to 210 atoms): 834 to 2,046 s each on 32 vCPUs (AMD EPYC, Intel Xeon)."]}